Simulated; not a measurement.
{"formula": "HfO2", "space_group": "P2_1/c", "property": "a dopant's or impurity's charge states, levels and formation energy", "of": {"defect": "Y on Hf's site"}, "series": ["Guests on Hf's site in HfO2 (P2_1/c)", "Y on Hf's site in different crystals"], "results": {"r²SCAN": {"method": {"name": "r²SCAN supercell at one k-point, searched from several starting structures in PBEsol, corrected for its size, and set against HSE06's band edges, with the energies of the states that are stable or nearly so from a larger supercell of 144 atoms", "program": "VASP 6.6.1 for the supercells and the alignment of the band edges, and our DFT code for the host's permittivities, gap in HSE06 and competing phases, with our own scripts for the search, the relaxations and the size correction", "known_error": "As it's run here, 23 levels of single acceptors were 0.20 eV from measured ones on average, or 48% of their mean depth, and mostly too deep. It gave no value for 1 more, which may be the harder ones. The tests of the method as it's run here weren't blind: the calculation, and our rules for which values count, were refined after results on those cases had been seen, though nothing was fitted to them. With earlier builds and no larger supercell, a blind test missed our pass mark on 15 acceptors, whose depths were 0.20 eV from measured ones on average (75% of the mean depth), and mostly too large. Localised holes have come out as much as 0.8 eV too deep, which for Zn in Ga₂O₃ was 108% of the measured depth. Formation energies were checked only for 8 interstitial 3d metals in Si, and were 0.43 eV (16%) from measured ones on average, and mostly too low.", "formation_energies": "They are VASP's, all lowered by 0.11 eV, which is our DFT code's difference from it on single points at a charge of −1, each with its own elements. That is because VASP's PAW files here are lighter."}, "values": {"host_band_gap_in_HSE06_eV": 5.68, "stable_charges": [1, 0, -1], "transition_levels": [{"charges": "+1/0", "above_valence_band_eV": null, "below_conduction_band_eV": null}, {"charges": "0/-1", "rests_on": "the carrier's orbital in the distorted cell without it, which avoids self-interaction", "above_valence_band_eV": 0.75, "below_conduction_band_eV": 4.93, "kind": "hole localised at the defect"}], "formation_energy_with_fermi_level_at_valence_band_top_eV": {"+1": 1.53, "0": 2.01, "-1": 2.77}, "formation_energy_with_fermi_level_in_mid_gap_eV": -0.08, "growth_for_these_energies": {"favours_the_defect": "most", "chemical_potentials_from_elements_at_0_K_eV": {"Y": -8.29, "Hf": -9.21}, "in_equilibrium_with": ["O₂ gas at 1000 K and 1 bar", "solid Y₂Hf₄O₁₁ from our own calculations"]}, "unpaired_electrons": {"+1": 0, "0": 1, "-1": 0}, "capture_of_a_carrier": {"charge_before": 0, "captures": "electron", "zero_phonon_line_eV": 4.93, "relaxation_energy_eV": 1.05, "mean_phonon_energy_meV": 49, "huang_rhys_factor": 21.2, "classical_barrier_to_nonradiative_capture_eV": 3.61, "emission_peak_if_radiative_eV": 3.89, "emission_width_at_300_K_eV": 0.62}, "further_charges_may_be_stable": true}, "bader_charges": {"method": "Bader's partition of r²SCAN's density in our DFT code, on VASP's structures and spins, in units of e. They are usually much smaller than formal charges.", "by_the_cell's_charge": {"+1": {"guest": 2.23, "atom_that_it_replaces": 2.73, "nearest_neighbours": [{"element": "O", "count": 7, "mean_charge": -1.2, "in_the_perfect_crystal": -1.37}]}, "−1": {"guest": 2.23, "atom_that_it_replaces": 2.73, "nearest_neighbours": [{"element": "O", "count": 7, "mean_charge": -1.38, "in_the_perfect_crystal": -1.37}]}}}, "second_code": {"method": "Our DFT code repeated the stable states in r²SCAN as single points on VASP's structures and spins, with its own PAW files and its own energies of the elements. It then searched each for a lower electronic state, with the spin free and the atoms held. The structures, the band edges, any change in a larger supercell and any hydrogen-like estimate are taken from the first calculation, so those aren't checked. For a localised carrier only the closed shell at its structure was repeated, since its energy is taken from that.", "levels_above_valence_band": {"(0/−1)": {"VASP_eV": 0.75, "dft_eV": 0.77, "difference_as_percent_of_the_gap": 0.3}}, "formation_energy_from_the_elements_in_mid_gap": {"VASP_eV": 0.95, "dft_eV": 0.84, "difference_as_percent": -11.7}, "search_by_charge": {"+1": "It found no state more than 0.05 eV lower.", "−1": "It found no state more than 0.05 eV lower."}}}, "HSE06": {"method": {"name": "HSE06 supercell at one k-point, with the atoms relaxed from where r²SCAN left them after a search in PBEsol, and corrected for its size, with r²SCAN's changes of energy in a larger supercell of 144 atoms", "program": "Our DFT code, after the semilocal runs in VASP 6.6.1, with our own scripts for the search, the relaxations and the size correction", "known_error": "As it's run here, 22 levels of single acceptors were 0.12 eV from measured ones on average, or 29% of their mean depth. It gave no value for 2 more, which may be the harder ones. The tests of the method as it's run here weren't blind: the calculation, and our rules for which values count, were refined after results on those cases had been seen, though nothing was fitted to them. It usually binds a localised hole less deeply than the study in r²SCAN does."}, "values": {"host_band_gap_eV": 5.72, "stable_charges": [1, -1], "transition_levels": [{"charges": "+1/-1", "above_valence_band_eV": 0.81, "below_conduction_band_eV": 4.91}], "further_charges_may_be_stable": true}}, "DD-RSH-CAM": {"method": {"name": "DD-RSH-CAM supercell at one k-point, with the atoms relaxed from where r²SCAN left them after a search in PBEsol, and corrected for its size, with r²SCAN's changes of energy in a larger supercell of 144 atoms", "program": "Our DFT code, after the semilocal runs in VASP 6.6.1, with our own scripts for the search, the relaxations and the size correction", "known_error": "As it's run here, 20 levels of single acceptors were 0.53 eV from measured ones on average, or 122% of their mean depth, and mostly too deep. We count that as a miss. It gave no value for 4 more, which may be the harder ones. The tests of the method as it's run here weren't blind: the calculation, and our rules for which values count, were refined after results on those cases had been seen, though nothing was fitted to them. Localised holes have come out over 1 eV too deep, which for Li in MgO is over 150% of the measured depth."}, "values": {"host_band_gap_eV": 6.84, "stable_charges": [1, -1], "transition_levels": [{"charges": "+1/-1", "above_valence_band_eV": 1.55, "below_conduction_band_eV": 5.3}], "further_charges_may_be_stable": true}}}, "agreement": "The functionals r²SCAN, HSE06 and DD-RSH-CAM agree that this defect can turn positive (a donor level) or negative (an acceptor level), but not on its charges: in r²SCAN it is stable at a charge of +1, 0 and −1; in HSE06 and DD-RSH-CAM at +1 and −1. A level counts here however deep it is, and needn't dope the crystal. Further charges may be stable in each. The one level that can be compared is (+1/−1): HSE06 and DD-RSH-CAM put it 14% and 23% of the way up their gaps, and differ by 9% of the gap. Levels that aren't settled in r²SCAN are left out of this comparison, and may differ more. These results aren't independent: the hybrids start from r²SCAN's structures and spins, or from each other's, and try no other charge, and r²SCAN takes HSE06's band edges.", "formation_energy_from_the_elements_in_mid_gap": {"about": "The guest comes from its element at 0 K, and any atom that it replaces returns to its own, so no compound limits their chemical potentials. The Fermi level is in the middle of HSE06's gap, and each method has its own lowest charge there. The elements have r²SCAN's structures and magnetic orders in each method, but for weak moments and moves worth under 0.05 eV, and any change that r²SCAN found in a larger supercell is added in each. Unless it's noted otherwise, the r²SCAN and rev-vdW-DF2 values are VASP's, shifted by our DFT code's difference from it on single points in r²SCAN. The HSE06 value comes from the same code and supercells as its levels, with no dispersion forces. The rev-vdW-DF2 value comes from single points in VASP on r²SCAN's structures and spins, at each charge within 0.5 eV of the lowest in r²SCAN. HSE06's and rev-vdW-DF2's formation energies haven't been checked against measurements. HSE06's value rests on elemental Hf and Y, and a hybrid is poorly suited to a metal with partly filled d bands.", "r²SCAN": {"program": "VASP, shifted towards our DFT code", "charge": -1, "energy_eV": 0.84}, "HSE06": {"program": "our DFT code", "charge": -1, "energy_eV": 0.85, "by_charge_with_fermi_level_at_valence_band_top_eV": {"+1": 2.08, "−1": 3.71}}, "rev-vdW-DF2": {"program": "VASP, shifted towards our DFT code", "charge": -1, "energy_eV": 0.71}, "agreement": {"on_the_sign": "they agree", "spread_eV": 0.14, "spread_as_percent_of_the_mean_size": 18}}, "explaining_quantities": {"about": "These are for the first supercell, and the charges that came out stable, except those whose energy is only an estimate. Each functional relaxes from the last one's structure, and stops once it's predicted to gain under 8 meV more (16 in r²SCAN, after its first step), so distances may be a few hundredths of an Å off its own minimum, or still the last one's. One k-point can split bonds that should be equal, by as much as 6% for a soft centre in a narrow gap, and so a splitting of that size doesn't show a real distortion. A guest's move off its site may be false too. Orbitals are Kohn–Sham ones at the supercell's one k-point, which misses the band edges, and count from that functional's own valence-band top with no correction for the cell's charge, so they aren't transition levels. The nearest atoms needn't all be bonded.", "host_band_edges_on_r²SCAN's_structure_with_the_mean_potentials_aligned": {"r²SCAN": {"valence_band_top_eV": 0.0, "conduction_band_bottom_eV": 4.55}, "HSE06": {"valence_band_top_eV": -0.7, "conduction_band_bottom_eV": 4.98}}, "host_static_permittivity_in_r²SCAN_principal_values": [14.6, 18.2, 20.1], "r²SCAN": {"moments_and_shares": "within VASP's atomic spheres", "nearest_atoms_of_the_replaced_atom_Å": {"O": [2.04, 2.05, 2.13, 2.14, 2.16, 2.24, 2.25]}, "by_charge": {"+1": {"nearest_atoms_Å": {"O": [2.17, 2.17, 2.23, 2.23, 2.29, 2.31, 2.34]}, "guest_off_its_site_Å": 0.19, "largest_move_of_a_host_atom_Å": 1.05, "the_cell's_moment_μB": 0, "highest_filled_orbital": {"eV": -0.06, "percent_on_the_guest": 1}, "lowest_empty_orbital": {"eV": 3.5, "percent_on_the_guest": 0}}, "0": {"nearest_atoms_Å": {"O": [2.16, 2.22, 2.26, 2.27, 2.27, 2.29, 2.35]}, "guest_off_its_site_Å": 0.11, "largest_move_of_a_host_atom_Å": 0.16, "percent_of_the_trapped_carrier_on_the_guest": 2}, "-1": {"no_atom_moved_in_this_functional": true, "nearest_atoms_Å": {"O": [2.16, 2.16, 2.24, 2.27, 2.29, 2.33, 2.35]}, "guest_off_its_site_Å": 0.04, "largest_move_of_a_host_atom_Å": 0.14, "the_cell's_moment_μB": 0, "highest_filled_orbital": {"eV": -0.03, "percent_on_the_guest": 0}, "lowest_empty_orbital": {"eV": 4.86, "percent_on_the_guest": 0}}}}, "HSE06": {"moments_and_shares": "Hirshfeld's and Voronoi's, in our DFT code", "nearest_atoms_of_the_replaced_atom_Å": {"O": [2.04, 2.05, 2.13, 2.14, 2.16, 2.24, 2.25]}, "by_charge": {"+1": {"nearest_atoms_Å": {"O": [2.16, 2.16, 2.22, 2.22, 2.28, 2.3, 2.31]}, "guest_off_its_site_Å": 0.18, "largest_move_of_a_host_atom_Å": 1.09, "the_cell's_moment_μB": 0, "highest_filled_orbital": {"eV": -0.05, "percent_on_the_guest": 0}, "lowest_empty_orbital": {"eV": 5.42, "percent_on_the_guest": 1}}, "-1": {"nearest_atoms_Å": {"O": [2.15, 2.16, 2.23, 2.26, 2.29, 2.32, 2.34]}, "guest_off_its_site_Å": 0.04, "largest_move_of_a_host_atom_Å": 0.13, "the_cell's_moment_μB": 0, "highest_filled_orbital": {"eV": -0.03, "percent_on_the_guest": 0}, "lowest_empty_orbital": {"eV": 6.03, "percent_on_the_guest": 0}}}}, "DD-RSH-CAM": {"moments_and_shares": "Hirshfeld's and Voronoi's, in our DFT code", "nearest_atoms_of_the_replaced_atom_Å": {"O": [2.05, 2.05, 2.13, 2.14, 2.15, 2.24, 2.25]}, "by_charge": {"+1": {"nearest_atoms_Å": {"O": [2.16, 2.16, 2.21, 2.22, 2.28, 2.3, 2.31]}, "guest_off_its_site_Å": 0.19, "largest_move_of_a_host_atom_Å": 1.08, "the_cell's_moment_μB": 0, "highest_filled_orbital": {"eV": -0.05, "percent_on_the_guest": 0}, "lowest_empty_orbital": {"eV": 6.65, "percent_on_the_guest": 1}}, "-1": {"nearest_atoms_Å": {"O": [2.15, 2.16, 2.24, 2.26, 2.28, 2.33, 2.35]}, "guest_off_its_site_Å": 0.04, "largest_move_of_a_host_atom_Å": 0.13, "the_cell's_moment_μB": 0, "highest_filled_orbital": {"eV": -0.04, "percent_on_the_guest": 0}, "lowest_empty_orbital": {"eV": 7.14, "percent_on_the_guest": 0}}}}}, "structure": {"host": {"relaxed_in": "r²SCAN", "relaxed_by": "our DFT code", "cell": {"a": 5.113, "b": 5.182, "c": 5.295, "beta": 99.47}, "sites": [["Hf", "4e", 0.2237, 0.0419, 0.2917], ["O", "4e", 0.052, 0.7423, 0.5215], ["O", "4e", 0.4299, 0.1661, 0.6561]], "starting_structure": "a measured one from the Crystallography Open Database"}, "defect_in_r²SCAN": {"supercell_vectors_Å": [[5.978, -5.182, -5.23], [5.978, 5.182, -5.23], [3.385, 0.0, 10.441]], "the_16_nearest_atoms_from_the_guest_by_charge_Å": {"+1": [["O", -0.67, -1.43, -1.49], ["O", 1.95, -0.91, 0.33], ["O", -1.1, -1.45, 1.3], ["O", 1.19, 1.86, 0.35], ["O", -0.96, 1.26, -1.66], ["O", -1.55, 1.31, 1.11], ["O", 1.11, 1.17, 1.69], ["Hf", -2.19, -2.46, -0.4], ["Hf", 2.68, -0.31, 2.18], ["Hf", -2.63, -0.3, 2.26], ["Hf", -2.11, 2.76, -0.37], ["Hf", -1.71, -0.29, -3.04], ["O", -3.37, -0.98, 0.39], ["Hf", -0.43, 2.41, 2.62], ["O", 1.32, -1.64, 2.92], ["Hf", 0.42, 2.4, -2.72]], "0": [["O", 1.9, -0.99, 0.28], ["O", -0.67, -1.49, -1.5], ["O", 1.3, 1.69, -0.75], ["O", -1.12, -1.55, 1.23], ["O", 0.83, 0.78, 1.96], ["O", -1.6, 1.27, 1.03], ["O", -1.1, 1.18, -1.71], ["Hf", 2.52, -0.33, 2.16], ["Hf", -2.2, -2.52, -0.45], ["Hf", -2.61, -0.32, 2.16], ["Hf", -0.38, 2.25, 2.6], ["Hf", -2.17, 2.68, -0.44], ["O", -3.34, -0.97, 0.25], ["Hf", -1.74, -0.35, -3.05], ["Hf", 0.46, 2.3, -2.68], ["O", 1.34, -1.86, 2.86]], "-1": [["O", 1.84, -1.09, 0.34], ["O", 1.2, 1.64, -0.74], ["O", -0.71, -1.52, -1.48], ["O", 0.78, 0.71, 2.01], ["O", -1.64, 1.21, 1.05], ["O", -1.16, -1.59, 1.25], ["O", -1.19, 1.12, -1.69], ["Hf", 2.47, -0.41, 2.19], ["Hf", 0.44, 2.2, -2.59], ["Hf", -2.24, -2.57, -0.43], ["Hf", -0.43, 2.18, 2.63], ["Hf", -2.21, 2.62, -0.42], ["Hf", -2.65, -0.38, 2.18], ["Hf", -1.79, -0.4, -3.04], ["O", -3.39, -1.03, 0.27], ["O", 2.15, -1.91, -2.32]]}}}, "notes": {"on all the methods": ["Charges from +1 to −1 were calculated, in a supercell of 72 atoms whose images lie 9.5 Å apart. There, at one mean-value k-point, away from Γ, VASP relaxed 61 defect structures with PBEsol, and then, with r²SCAN, the best at each charge that the defect held. A relaxation stops, often at its first step in the second functional, once it is predicted to gain under 4 meV more in the first or 8 meV in the second (16 after its first step), and that gain is counted. One that runs out of steps may have up to 50 meV left. The size correction (after Kumagai and Oba) uses a static permittivity of 15 to 20 by axis. Of the structures in PBEsol, 16 began from random distortions, at charges of +1 and −1, and eleven of these came to no usable end. Where PBEsol left other forms near the best there, the lowest few were relaxed in r²SCAN too. Last, at +1, 16 in PBEsol began with two of the host's O atoms joined. That stage found no clearly lower state that is counted. Since the first supercell's size can decide between close structures, one more of them, at a charge of +1, was relaxed in r²SCAN in a larger one too. No clearly lower state came of that.", "The search didn't go past a charge of +1, at which two O are bonded to each other. Such a state can often take a further hole, so a higher charge may be stable.", "This Y has no valence electron left to give once the defect's charge is −1, so at +1 the further holes are on the host's atoms.", "Only the nearest neighbours are listed, so longer bonds may be left out.", "Every value leaves out spin–orbit coupling, which in r²SCAN hardly changes the host's gap.", "The host was relaxed with its symmetry kept. On a coarser k-mesh that both codes took, VASP's gap with the supercell's PAW files differs from our DFT code's in HSE06 by −0.087 eV (−1.5%), and in DD-RSH-CAM by −0.165 eV (−2.4%). The conduction-band bottom is set by our DFT code's gap, so depths below it from VASP's cells would change by as much against VASP's own.", "DD-RSH-CAM's share of exact exchange comes from the electronic permittivity in r²SCAN, and wasn't made self-consistent. Fitted to the screening in the random-phase approximation on r²SCAN's bands, its inverse range is 1.51 Å⁻¹.", "The search can still miss a lower structure. In 91 settled defects of a random sample, twelve further random starting structures at each charge that they held lowered the least energy at some Fermi level by over 0.1 eV in 11, in r²SCAN's first supercell. The median of those falls was 0.4 eV (17% of the gap), and the largest 1.9 eV. Counting unstable charges too, 27 of 424 states fell by over 0.1 eV. This record's values include no such further random structures.", "To scale any error here, 0.1 eV is 1.8% of this crystal's gap in HSE06. The tests and other runs of ours that the methods' notes cite mostly used earlier builds of the programs."], "on r²SCAN": ["Aligned by the mean electrostatic potential, HSE06's valence-band top lies 0.70 eV below r²SCAN's, and its conduction-band bottom 0.43 eV above r²SCAN's, whose gap is 4.55 eV with the supercell's settings. Unless it is said below, a deep level stays put while those edges move, so its depth changes by that edge's shift.", "With r²SCAN, VASP also relaxed the states that are stable or nearly so in a larger supercell, of 144 atoms whose images lie 12.4 Å apart, and corrected them likewise. That changed their energies by +0.06 eV at +1, −0.01 eV at 0 with the hole trapped and −0.02 eV at −1. The results include those changes, while the structures and the relaxation that follows a capture are the first cell's. Any other charge takes the change of the nearest one that was repeated without a trapped carrier. Counting from the valence-band top, the first cell alone gave (+1/0) unsettled at 0.55 eV; (0/−1) at 0.76 eV.", "The level (+1/0) isn't settled, since if the localised hole comes out too deep, it comes out too near the valence band. The crossing (+1/−1) doesn't depend on that, and lies 0.62 eV above the valence-band top. At the level (0/−1) the hole is localised on a single O (one with 2 Hf and 1 Y neighbours). Its energy is taken from the orbital that it empties, in the distorted cell with that orbital filled, since r²SCAN would spread it out, and moves with the valence-band top from r²SCAN to HSE06.", "At a charge of −1, it has 7 O at 2.16 to 2.35 Å, where Hf had 7 O at 2.04 to 2.25 Å. At a charge of +1, it has 7 O at 2.17 to 2.34 Å, where Hf had 7 O at 2.04 to 2.25 Å, and one O atom has moved 1.0 Å off its site, and two O have formed a bond of 1.51 Å. At a charge of 0 the defect has the localised hole. 67% of its orbital is on one O, with 15% in all on two more O nearby. The first O's 2 bonds to Hf, of 1.99 to 2.08 Å, lengthen by 0.11 Å, and its bond to Y, of 2.16 Å, lengthens by 0.10 Å.", "At a charge of 0 the defect can capture an electron from the conduction-band bottom, which frees 4.93 eV. The atoms then move, by 2.7 amu^½ Å in mass-weighted distance, and give 1.05 eV to phonons, so the emission peaks at 3.89 eV. Of that relaxation, 0.34 eV is the correction for the cell's size, mostly for the ions' polarisation beyond it. The motion and its forces are only those within the cell. By the forces that set off that motion, the phonons' mean energy is 49 meV, and so the Huang–Rhys factor is 21. That makes the band 0.53 eV wide at half its height in the cold, and 0.62 eV at 300 K. The two states' parabolas cross 3.6 eV up, which is the classical barrier to capture without light. Any error in HSE06's gap passes into these energies. Stiff modes rule the phonons' mean energy, so the Huang–Rhys factor is a lower bound. In our tests of an earlier version of this method in GaN, emission peaks were 0.15 to 0.9 eV too low, or 4 to 26% of its gap.", "By this method a hole also traps itself in the perfect crystal, by 0.40 eV, so no more than the rest of its depth binds it to the defect.", "These numbers aren't settled, and are only for information. Counted from the valence-band top, the runs put the level (+1/0) at 0.48 eV.", "O₂ is taken as no richer than at 1000 K and 1 bar, and all else is at 0 K. With the Fermi level less than 2.92 eV below the conduction-band bottom its energy is below zero, so it would form until it had pushed the Fermi level back.", "The charge 0 is stable by only 0.14 eV, which is within this method's error, so it may not be stable at all. Where Y has a partly filled d shell, its levels are less sure, since r²SCAN misplaces such a shell. HSE06 often makes so wide a gap too narrow, by a few tenths of an eV or, in the widest, by over 2 eV, so levels may lie further from one edge or both than is given, and one just inside the true gap may be missed. The edges' error also passes into the formation energies of charged states, and of those with a shallow or localised carrier.", "The chemical potentials rest on energies at 0 K in r²SCAN, by our DFT code, of the elements, the host and any competing phases, each relaxed within its symmetry and searched for lower magnetic states in small cells. Those phases were picked from lists of known and predicted crystals by earlier calculations and learned potentials' estimates, so one may have been missed. Unmeasured cells that seem to be only the host with a little of the guest weren't counted.", "The potentials depend on a compound of which our lists have no measured structure. If it isn't really so stable, the defect would usually cost less.", "Between the charges +1 and −1 this Y's Bader charge changes by only 0.01 e, so the carriers that make that difference probably lie mostly on the host's atoms."], "on HSE06": ["Our DFT code then relaxed the perfect cell and three of the defect's structures in HSE06, on the same lattice. The perfect cell's atoms hardly moved. The valence-band top and the gap of 5.72 eV are HSE06's by our DFT code for the crystal's own cell, whose atoms were relaxed likewise, but on a k-mesh and with its symmetry kept. That widened the gap by 0.04 eV.", "At each structure's end our DFT code searched for a lower electronic state, with the net spin free. The atoms were held in that search, so it can miss a state that is lower only once they have moved. For the states that count it found none more than 0.03 eV lower.", "With r²SCAN, VASP also relaxed the states that are stable or nearly so in a larger supercell, of 144 atoms whose images lie 12.4 Å apart, and corrected them likewise. That changed their energies by +0.06 eV at +1, −0.01 eV at 0 and −0.02 eV at −1. HSE06 wasn't run in that cell, and its energies at those charges are given the same changes. Any other charge takes the change of the nearest one that was repeated without a trapped carrier. Where its own hole is spread and not trapped, that state takes the change of the one without it.", "As the Fermi level rises through the gap, the defect's charge goes from +1 to −1. (+1/−1) lies 0.81 eV above the valence-band top and 4.91 eV below the conduction-band bottom. It takes more than one electron at once (negative U), and there the charge 0 lies 0.34 eV higher.", "Counting from the valence-band top, the study from r²SCAN's energies, in HSE06's gap of 5.68 eV on r²SCAN's structure, has (+1/0) unsettled at 0.48 eV; (0/−1) at 0.75 eV. That study's energy at a charge of 0 isn't plain r²SCAN's, whose self-interaction tends to spread a carrier. The trapped hole's energy is taken from its orbital, as calculated in the same structure without that carrier.", "At a charge of −1, it has 7 O at 2.15 to 2.34 Å, where Hf had 7 O at 2.04 to 2.24 Å. At a charge of +1, it has 7 O at 2.16 to 2.31 Å, where Hf had 7 O at 2.04 to 2.24 Å, and one O atom has moved 1.1 Å off its site, and two O have formed a bond of 1.44 Å.", "The defect's own relaxation in HSE06 gained 0.06 eV at +1, 0.02 eV at 0 and 0.00 eV at −1. With self-interaction taken out, the study in r²SCAN traps a hole 0.75 eV from the valence-band top, at a charge of 0. Methods can differ by half an eV or more on such a carrier, even on one structure.", "The following capture's numbers are only for information, and aren't settled, since one of its two states isn't counted as stable. At a charge of 0 the defect can capture an electron from the conduction-band bottom, which frees 5.25 eV. The atoms then move, by 2.9 amu^½ Å in mass-weighted distance, and give 1.27 eV to phonons, so the emission peaks at 3.98 eV. Of that relaxation, 0.37 eV is the correction for the cell's size, mostly for the ions' polarisation beyond it. The motion and its forces are only those within the cell. By the forces that set off that motion, the phonons' mean energy is 51 meV, and so the Huang–Rhys factor is 25. That makes the band 0.60 eV wide at half its height in the cold, and 0.69 eV at 300 K. The two states' parabolas cross 3.1 eV up, which is the classical barrier to capture without light. Any error in HSE06's gap passes into these energies. This capture is at the level (0/−1), 0.47 eV above the valence-band top and 5.25 eV below the conduction-band bottom. That isn't among the levels above, since the state at a charge of 0 misses being stable by 0.34 eV where it comes nearest. In that state, with one unpaired electron and 73% of the atoms' spin on one O, it has 7 O at 2.15 to 2.34 Å, where Hf had 7 O at 2.04 to 2.24 Å.", "HSE06 often makes so wide a gap too narrow, by a few tenths of an eV or, in the widest, by over 2 eV, so levels may lie further from one edge or both than is given, and one just inside the true gap may be missed."], "on DD-RSH-CAM": ["Our DFT code then relaxed the perfect cell and three of the defect's structures in DD-RSH-CAM, on the same lattice. The perfect cell's atoms moved by up to 0.02 Å, which gained 0.04 eV, and the defect's structures were given the same moves beforehand. The valence-band top and the gap of 6.84 eV are DD-RSH-CAM's by our DFT code for the crystal's own cell, whose atoms were relaxed likewise, but on a k-mesh and with its symmetry kept. That widened the gap by 0.09 eV. DD-RSH-CAM's share of exact exchange falls from 100% at short range to 22% at long range, which is the inverse of the crystal's electronic permittivity, and is half way between at 0.3 Å. Where a band edge is made of d levels whose shell isn't full, DD-RSH-CAM's gap can be far too wide: by 1 to 3 eV in the monoxides from MnO to NiO (Liu et al., 2020, J. Phys.: Condens. Matter 32, 015502). In our tests it is 0.7 eV too wide in TiO₂, whose shell is empty, and in LiCoO₂, whose cobalt has no moment, it is 6.5 eV where HSE06 gives 4.2.", "At each structure's end our DFT code searched for a lower electronic state, with the net spin free. The atoms were held in that search, so it can miss a state that is lower only once they have moved. For the states that count it found none more than 0.03 eV lower.", "With r²SCAN, VASP also relaxed the states that are stable or nearly so in a larger supercell, of 144 atoms whose images lie 12.4 Å apart, and corrected them likewise. That changed their energies by +0.06 eV at +1, −0.01 eV at 0 and −0.02 eV at −1. DD-RSH-CAM wasn't run in that cell, and its energies at those charges are given the same changes. Any other charge takes the change of the nearest one that was repeated without a trapped carrier. Where its own hole is spread and not trapped, that state takes the change of the one without it.", "As the Fermi level rises through the gap, the defect's charge goes from +1 to −1. (+1/−1) lies 1.55 eV above the valence-band top and 5.30 eV below the conduction-band bottom. It takes more than one electron at once (negative U), and there the charge 0 lies 0.19 eV higher.", "Counting from the valence-band top, the study from r²SCAN's energies, in HSE06's gap of 5.7 eV, has (+1/0) unsettled at 0.48 eV; (0/−1) at 0.75 eV. That puts (0/−1) 4.93 eV below HSE06's conduction-band bottom. That study's energy at a charge of 0 isn't plain r²SCAN's, whose self-interaction tends to spread a carrier. The trapped hole's energy is taken from its orbital, as calculated in the same structure without that carrier.", "At a charge of −1, it has 7 O at 2.15 to 2.35 Å, where Hf had 7 O at 2.04 to 2.25 Å. At a charge of +1, it has 7 O at 2.16 to 2.31 Å, where Hf had 7 O at 2.04 to 2.25 Å, and one O atom has moved 1.1 Å off its site, and two O have formed a bond of 1.43 Å.", "The defect's own relaxation in DD-RSH-CAM gained 0.08 eV at +1, 0.05 eV at 0 and 0.01 eV at −1. With self-interaction taken out, the study in r²SCAN traps a hole 0.75 eV from the valence-band top, at a charge of 0. Methods can differ by half an eV or more on such a carrier, even on one structure.", "The following capture's numbers are only for information, and aren't settled, since one of its two states isn't counted as stable. At a charge of 0 the defect can capture an electron from the conduction-band bottom, which frees 5.49 eV. The atoms then move, by 3.3 amu^½ Å in mass-weighted distance, and give 1.42 eV to phonons, so the emission peaks at 4.07 eV. Of that relaxation, 0.37 eV is the correction for the cell's size, mostly for the ions' polarisation beyond it. The motion and its forces are only those within the cell. By the forces that set off that motion, the phonons' mean energy is 49 meV, and so the Huang–Rhys factor is 29. That makes the band 0.62 eV wide at half its height in the cold, and 0.72 eV at 300 K. The two states' parabolas cross 2.9 eV up, which is the classical barrier to capture without light. Any error in DD-RSH-CAM's gap passes into these energies. This capture is at the level (0/−1), 1.35 eV above the valence-band top and 5.49 eV below the conduction-band bottom. That isn't among the levels above, since the state at a charge of 0 misses being stable by 0.19 eV where it comes nearest. In that state, with one unpaired electron and 83% of the atoms' spin on one O, it has 7 O at 2.15 to 2.34 Å, where Hf had 7 O at 2.04 to 2.25 Å."]}, "run_times": ["HSE06 single point, with a search for lower states, in our DFT code (72 atoms): 22 s on one H100.", "HSE06 relaxation, with a search for lower states, in our DFT code (72 atoms): 14 s on one H100.", "HSE06 band edges of the host in our DFT code (12 atoms): 18 s on 16 vCPUs (AMD EPYC).", "HSE06 relaxation of the host's own cell in our DFT code (12 atoms): 77 s on 8 vCPUs (AMD EPYC).", "HSE06 band edges of the host in our DFT code (12 atoms): 34 s on 8 vCPUs (AMD EPYC).", "HSE06 relaxation, with a search for lower states, in our DFT code, 3 runs (72 atoms): 24 to 25 s each on one H200.", "DD-RSH-CAM single point, with a search for lower states, in our DFT code, 2 runs (72 atoms): 22 to 31 s each on one H100.", "DD-RSH-CAM relaxation, with a search for lower states, in our DFT code (72 atoms): 22 s on one H100.", "DD-RSH-CAM band edges of the host in our DFT code (12 atoms): 44 s on 16 vCPUs (AMD EPYC).", "DD-RSH-CAM relaxation of the host's own cell in our DFT code (12 atoms): 110 s on 8 vCPUs (AMD EPYC).", "DD-RSH-CAM band edges of the host in our DFT code (12 atoms): 155 s on 8 vCPUs (Intel Xeon).", "DD-RSH-CAM relaxation, with a search for lower states, in our DFT code, 3 runs (72 atoms): 36 to 51 s each on one H200.", "HSE06 single point, with a search for lower states, in our DFT code (72 atoms): 11 s on one H200.", "HSE06 single point of a reference in our DFT code, 2 runs (2 atoms): 32 to 61 s each on 8 vCPUs (AMD EPYC).", "r²SCAN single point, with a search for lower states, in our DFT code, 4 runs (72 atoms): 40 to 127 s each on 8 vCPUs (AMD EPYC).", "r²SCAN single point of a reference in our DFT code, 2 runs (2 atoms): 7 to 11 s each on 8 vCPUs (AMD EPYC, Intel Xeon)."]}